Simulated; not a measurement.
{"formula": "RbCrP2Se5S2", "space_group": "C2", "property": "refractive index and optical absorption", "method": {"name": "r²SCAN+rVV10 by independent particles, moved to HSE06's gap, without excitons, local fields, phonons or spin–orbit coupling", "program": "dft", "known_error": "We have no test on magnets, and in our tests on 54 other crystals with direct gaps over 1.2 eV, it missed the refractive index measured below the gap by 3% on average."}, "notes": ["In a magnet one shift for all transitions is crude, and those within an ion's own shell, which colour many such crystals, are missing.", "HSE06 can open a false gap in a magnetic chalcogenide, pnictide or intermetallic compound of V, Cr, Fe, Co or Ni that is really a metal, or make a real gap far too wide: in one of our tests three times the measured one.", "The onsets share the error of HSE06's gap. In our tests on 44 magnetic insulators of 3d metals, HSE06 missed the measured gap, mostly an edge of absorption, by 0.7 eV on average, and was usually too wide.", "The remaining notes are on the crystal's structure and ground state.", "Without a U, the gap in r²SCAN+rVV10 of a compound with moments on an open d shell can be several times too narrow.", "r²SCAN+rVV10 can choose the wrong magnetic order, or give one to a crystal that really has none."], "values": {"refractive_index_at_long_wavelengths": 2.47, "electronic_permittivity": 6.09, "refractive_index_at_589_nm": 2.71, "refractive_index_at_589_nm_by_polarisation": {"nearly perpendicular to the ab plane": 2.52, "along b": 2.71, "at 3° from a": 2.87}, "birefringence_at_long_wavelengths": 0.233, "birefringence_at_589_nm": 0.354, "abbe_number": null, "onset_of_direct_absorption_at_1_per_μm_eV": 2.59, "onset_above_band_gap_eV": 0.08, "onset_of_direct_absorption_at_10_per_μm_eV": 2.9, "direct_absorption_at_589_nm_per_μm": 0, "efficiency_of_an_ideal_solar_cell_0.5_μm_thick_by_direct_absorption_percent": 10.5}, "structure": {"cell": {"a": 9.025, "b": 9.764, "c": 6.689, "beta": 99.22}, "sites": [["Rb", "2a", 0, 0, 0], ["Cr", "2b", 0, 0.5901, 0.5], ["P", "4c", 0.2024, 0.2504, 0.5785], ["Se", "2b", 0, 0.1069, 0.5], ["Se", "4c", 0.1491, 0.6204, 0.2112], ["Se", "4c", 0.1818, 0.7667, 0.6836], ["S", "4c", 0.1488, 0.4227, 0.7172]], "relaxed_in": "r²SCAN+rVV10", "starting_structure": "a calculated one from the Open Quantum Materials Database"}, "ground_state": {"method": "r²SCAN+rVV10", "program": "dft", "energy_above_hull_meV_per_atom": 1, "magnetic_order": "antiferromagnetic"}, "notes_on_the_results": {"notes": ["Every transition is moved up by 0.74 eV, which makes the least direct gap 2.56 eV, as in HSE06. The band gap in HSE06 is 2.51 eV, and without phonons nothing is absorbed between the two.", "The transition across r²SCAN+rVV10's least direct gap is weak: its Kane energy 2|p|²/m is 0.23 eV, as a mean over polarisations. The first transition at that point whose mean Kane energy is 1 eV or more lies 0.43 eV higher.", "Some polarisation reaches 1 per μm at 2.56 eV, and at 2.77 eV all of them do, a spread of 0.21 eV. The first polarisation lies along b and the last at 24° from c, 90° apart.", "Up to 10 eV, the mean ε₂, smoothed by 0.1 eV, has peaks of 6.1 at 5.4 eV and 5.8 at 9.0 eV.", "The mean index rises by 0.3302 from 656 to 486 nm, for an Abbe number of 5.2, which doesn't count, since the crystal absorbs at or near those wavelengths.", "Sunlight (AM1.5G) offers 6.1 mA/cm² above the band gap of 2.51 eV, of which a film 500 nm thick on a mirror, with no reflection at its front, absorbs 5.2 by direct transitions. With only the radiative loss of a perfect absorber with that gap, a film's efficiency would be 10.5%."]}, "run_times": {"this_property": ["HSE06 single point with band energies (22 atoms, 12 k-points, bands at 7 k-points, spin-polarised): 2.1 min on 16 vCPUs (Intel Xeon).", "r²SCAN+rVV10 single point with independent-particle optics (22 atoms, 72 k-points, 240 bands, k·p interpolation between the k-points, spin-polarised): 93 s on 16 vCPUs (AMD EPYC).", "r²SCAN+rVV10 single point with independent-particle optics (22 atoms, 72 k-points, 1 k-point for the optics, 50 empty bands, spin-polarised): 2.7 min on 16 vCPUs (Intel Xeon).", "Together these used 1.7 vCPU-hours."]}}